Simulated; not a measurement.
{"formula": "AgBr", "space_group": "Fm-3m", "property": "the optical frequencies, with the atoms that move in each", "method": {"name": "lattice dynamics at Γ, starting from the crystal as relaxed in OFR2", "program": "VASP 6.6.1", "run_in": "OFR2", "as_run": ["VASP calculated the vibrations at Γ from displacements in OFR2, for the relaxed crystal."], "in_general": "The harmonic frequencies at the zone centre of the primitive cell are calculated in the ground state's own method and magnetic order, for a metal or an insulator. They leave out the longitudinal shift, anharmonicity and the rest of the zone, so they can't show that a crystal is stable. Against 15 or more crystals' measurements, r²SCAN's and HSE06's highest frequency was typically 2 or 3% off, more if soft. Our DFT code gives the force constants, or VASP the forces on displaced atoms, from which our own scripts take them. The scripts impose the crystal's symmetry and the acoustic sum rule, and find the modes."}, "notes": ["VASP calculated the vibrations at Γ from displacements in OFR2, for the relaxed crystal."], "structure": {"cell": {"a": 5.698}, "sites": [["Ag", "4a", 0, 0, 0], ["Br", "4b", 0.5, 0.5, 0.5]], "relaxed_in": "OFR2", "starting_structure": "a measured one from the Crystallography Open Database"}, "values": {"lowest_optical_vibration_at_Γ_in_cm⁻¹": 87, "highest_vibration_at_Γ_without_the_longitudinal_shift_in_cm⁻¹": 87}, "notes_on_the_results": {"notes": ["Optical vibrations at Γ in cm⁻¹: 87 (×3). Its kinetic energy is 57% Br and 43% Ag. In a polar crystal these are the transverse frequencies.", "Each element's frequency in cm⁻¹, if one of its atoms moved in every primitive cell, all in step, with the other atoms held, as a root mean square over sites and directions: Ag 57 and Br 66. The root mean square of all the frequencies at Γ, with the three acoustic ones as zero, is 62 cm⁻¹."]}, "run_times": {"this_calculation": ["VASP, OFR2 forces in one displaced cell for Γ phonons, 2 runs (2 atoms, 7×7×7 k-mesh): 29 to 43 s each on 16 vCPUs (AMD EPYC)."]}}